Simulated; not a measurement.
{"material": "amorphous Sb₄₅Ge₁₈S₃₁Se₆", "nominal_atomic_percent": {"Ge": 18.0, "S": 31.0, "Sb": 45.0, "Se": 6.0}, "how_its_cells_were_made": "A learned potential (a NEP) cooled 6 melts of about 100 atoms (starting temperature 1200 K) at 0.7 K/ps, under 0.3 GPa, and another, PET-MAD, annealed them. VASP, in r²SCAN+rVV10 without spin, then relaxed each glass's atoms and volume at 0 K. The melts were cooled under a load, which was chosen to bring six trial glasses near their measured densities. So fast a quench leaves more disorder than a real glass has, and the composition may really crystallise or unmix.", "cell": "Number 3 of 6. One cell's values scatter about the glass's.", "atoms_in_the_cell": {"Ge": 18, "S": 30, "Sb": 44, "Se": 6}, "structure": {"method": "A learned potential's quench, last relaxed in r²SCAN+rVV10 by our DFT code.", "cubic_cell_side_angstrom": 14.056, "positions_angstrom": {"Ge": [[7.0, 10.99, 2.41], [0.77, 2.29, 13.84], [4.57, 4.35, 12.02], [7.33, 3.28, 3.49], [4.89, 4.43, 7.54], [6.53, 0.3, 11.33], [3.15, 3.12, 13.76], [2.17, 6.33, 13.83], [10.76, 10.91, 1.58], [12.62, 6.28, 13.24], [5.32, 4.88, 2.55], [0.0, 3.24, 2.06], [1.37, 6.83, 3.51], [4.16, 2.04, 9.58], [8.83, 11.9, 11.37], [7.61, 11.37, 4.78], [6.5, 2.51, 0.25], [12.16, 0.65, 0.91]], "S": [[6.67, 13.15, 1.91], [0.56, 5.54, 12.49], [12.17, 10.08, 0.08], [9.22, 7.09, 0.34], [2.62, 3.53, 10.34], [11.13, 10.11, 3.6], [1.81, 9.1, 11.87], [6.31, 4.73, 0.31], [8.67, 10.25, 0.98], [12.04, 2.15, 2.6], [12.64, 5.64, 7.32], [6.38, 7.13, 2.93], [4.53, 1.63, 0.77], [7.49, 2.08, 12.32], [3.89, 11.55, 14.03], [1.49, 2.17, 3.42], [2.68, 4.71, 1.29], [5.96, 3.27, 9.14], [1.38, 12.61, 11.39], [10.56, 13.13, 1.3], [10.94, 13.72, 5.88], [9.73, 3.26, 7.33], [11.84, 4.41, 0.16], [3.89, 6.49, 12.43], [7.23, 0.34, 9.23], [8.07, 1.96, 1.72], [10.52, 9.87, 9.28], [13.07, 12.21, 8.32], [4.32, 0.75, 11.39], [6.89, 12.44, 12.38]], "Sb": [[12.68, 7.94, 1.32], [1.9, 10.36, 7.7], [3.8, 2.61, 5.88], [11.24, 12.97, 11.94], [13.76, 2.03, 7.16], [12.96, 4.08, 9.87], [11.73, 3.77, 5.96], [12.21, 7.98, 6.59], [9.45, 9.29, 11.47], [5.26, 12.12, 5.64], [10.34, 2.85, 9.68], [8.89, 7.4, 2.75], [11.68, 11.43, 6.25], [1.5, 8.35, 1.33], [7.15, 8.09, 10.22], [3.13, 12.02, 9.78], [12.76, 10.5, 10.15], [0.04, 8.37, 8.82], [13.58, 1.79, 11.52], [11.59, 6.51, 10.82], [9.0, 13.66, 4.2], [5.76, 7.85, 5.44], [4.03, 8.5, 8.27], [2.57, 12.46, 2.71], [13.91, 0.68, 4.54], [9.06, 5.11, 10.98], [3.72, 10.2, 4.0], [7.26, 1.46, 5.5], [11.02, 1.62, 12.76], [7.08, 5.46, 6.44], [6.5, 10.21, 8.31], [11.32, 14.0, 9.22], [5.12, 0.11, 3.61], [8.24, 9.23, 6.21], [8.83, 6.58, 8.47], [1.53, 11.08, 13.34], [13.65, 11.19, 4.07], [2.59, 5.41, 8.63], [0.65, 8.72, 5.27], [8.76, 12.49, 8.77], [9.38, 4.61, 0.42], [4.87, 9.63, 1.38], [4.06, 9.6, 11.02], [1.42, 4.19, 6.22]], "Se": [[0.39, 0.02, 0.65], [1.66, 12.9, 5.22], [13.53, 5.35, 3.21], [9.44, 4.83, 3.17], [3.38, 0.81, 7.74], [3.31, 6.07, 4.62]]}}, "density": {"method": "The volume that VASP's r²SCAN+rVV10 gave after the learned potential's quench.", "known_error": "It was about 4% under the measured density in 32 chalcogenide glasses and films.", "g_per_cm3": 4.84}, "thermal_conductivity": {"method": "Calculated by the harmonic theory of Allen and Feldman, in r²SCAN+rVV10 without spin, by our plane-wave PAW DFT code. That relaxed the cell's atoms again at its volume, to 0.003 eV/Å, and found its force constants by perturbation theory, at 300 eV and Γ. They were interpolated to 4×4×4 wavevectors. The long-ranged forces of the Born charges are left out in this cell, where the filled and empty levels at that k-point, which may be a defect's, lie within 0.5 eV, and the levels there are smeared by 0.05 eV. A mode's diffusivity sums its couplings to the others by the heat flux, and we gave that sum's delta function a Gaussian's standard deviation of 0.45 meV, which is four spacings of the lower half of the modes. The modes have Bose–Einstein statistics, and the structure is frozen at every temperature. Anharmonicity, the long free paths of sound waves, any electrons' heat and a film's interfaces are left out.", "known_error": "It usually reads low, and it failed its check on changes. For about 35 chalcogenide glasses and films at room temperature, it gave a median of about 0.75 of the measured value, and 0.6 to 1.15 for eight in ten. Most bulk selenides read about 0.7, as did Ge₂Sb₂Te₅, the best-measured film, while one laboratory's films and two Te-rich glasses mostly read high. It followed the changes among bulk Ge–Ga–Se glasses, but among like tellurides it did worse than assuming none. Other temperatures are unchecked, and many such glasses soften or crystallise below 600 K.", "at_300_k_w_per_m_k": 0.155, "along_x_y_and_z_at_300_k_w_per_m_k": [0.156, 0.164, 0.143], "by_temperature_w_per_m_k": {"100 K": 0.14, "150 K": 0.148, "200 K": 0.152, "250 K": 0.154, "300 K": 0.155, "400 K": 0.156, "500 K": 0.156, "600 K": 0.156}}, "run_times": ["r²SCAN+rVV10 relaxation, perturbation theory and Allen–Feldman sums in our DFT code (98 atoms): 653 s on 16 vCPUs (AMD EPYC)."]}